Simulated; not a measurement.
{"formula": "La6Ge2PS3", "space_group": "C2/m", "property": "vacancy", "of": {"defect": "S vacancy", "site": ["S", "4i", 0.3341, 0, 0.1664], "charge": 0}, "method": {"name": "r²SCAN+rVV10 supercell, relaxed in a fixed cell", "program": "dft", "known_error": "In 25 pure metals the vacancy's energy was 0.3 eV from the measured one on average and up to 1.1 eV off; no alloy or metallic compound was checked, and of magnetic compounds only two oxides, whose O vacancies were 0.3 and 0.9 eV too high."}, "notes": ["It is in a supercell of 48 atoms that repeats every 11.3 Å.", "Its cell was run without spin, so no moment was looked for.", "In the compound the chemical potential of S is at most its element's, and wherever it is lower, the vacancy costs less by as much.", "An element's sites are numbered in the order in which the structure lists them."], "values": {"formation_energy_with_its_atom_put_in_its_element_eV": 5.32, "the_same_with_no_atom_moved_eV": 5.38, "element_as": "orthorhombic S₈ (space group Fddd)", "change_of_net_moment_muB": null}, "structure": {"cell": {"a": 18.607, "b": 4.292, "c": 8.521, "beta": 102.71}, "sites": [["La", "4i", 0.1654, 0, 0.0826], ["La", "4i", 0.1665, 0, 0.5828], ["La", "4i", 0.4993, 0, 0.754], ["Ge", "4i", 0.3345, 0, 0.6694], ["P", "2a", 0, 0, 0], ["S", "2c", 0, 0, 0.5], ["S", "4i", 0.3341, 0, 0.1664]], "relaxed_in": "r²SCAN+rVV10", "starting_structure": "a calculated one from the Alexandria database"}, "ground_state": {"method": "r²SCAN+rVV10", "program": "dft", "energy_above_hull_meV_per_atom": 17, "magnetic_order": "none"}, "notes_on_the_results": {"notes": ["Of the sites that DFT relaxed, the cheapest is S2.", "Relaxing moves the nearest atoms: 6 La by 0.05 Å outwards on average.", "A learned potential (PET-OMat) gave DFT its first guesses, and found no other low minimum by pushing the atoms around this vacancy. Also relaxed: S1, 0.14 eV higher (its largest move is La's 0.06 Å)."]}, "run_times": {"this_property": ["The learned potential PET-OMat, relaxations of a supercell with a vacancy (47 atoms, 2 defect positions): 25 s on 16 vCPUs (AMD EPYC).", "r²SCAN+rVV10 relaxation in a fixed cell, 3 runs (18 k-points): from 30 s (47 atoms, 5 steps) to 1.7 min (47 atoms, 4 steps) on 16 vCPUs, summing to 3.8 min.", "r²SCAN+rVV10 single point, 5 runs: from 19 s (47 atoms, 18 k-points) to 9.0 min (47 atoms, 120 k-points) on 16 vCPUs, summing to 16 min.", "r²SCAN+rVV10 single point (12 atoms, 72 k-points): 40 s on 4 vCPUs (Intel Xeon).", "Together these used 5.4 vCPU-hours.", "Its runs, timed or not, include those on the perfect crystal, but not any shared ones behind its element's energy."]}}